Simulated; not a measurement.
{"formula": "V2GaN", "space_group": "R3m", "property": "orbital make-up of the electronic states", "method": {"name": "r²SCAN, with Löwdin's projections of the states", "program": "our DFT code", "known_error": "In our tests on 61 crystals, our DFT code and VASP agreed within 0.05 eV on a centre and 1 point on a share nine times in ten, but another choice of orbitals often changes a share by 10 to 60% of itself, and typically moves a centre by 0.1 eV, or by 0.3 for an early metal's d and 0.7 for a metal's p."}, "notes": ["Our DFT code projects the states on free atoms' orbitals, made orthogonal by Löwdin's method, and our own script averages over energy, so counts and shares are approximate.", "A shell's centre is the mean energy of the middle 80% of its filled states, over all its element's atoms, and its marks are the means around their 10% and 90% points. Its count includes its share of the bonds, so a formally empty shell has one too.", "What a shell has below the lowest energy that is counted, as in the 2s bands of N, O and F, is left out, so its count can be short.", "Energies are from the Fermi level, and states are counted down to −12 eV, or −17 for Ga 4s. A shell may have gaps between its marks, so its centre is a mean and needn't be a level. Weight in a distant band can pull a mark far out, and the centre too.", "Densities of states are of both spins, and are converged to about 5%, except beside narrow peaks and in dips. Those at the Fermi level are averaged over about 0.1 eV, so beside a steep edge they take in its tail.", "The rest of the states lies in shells that aren't named, such as most elements' outer s, or in no orbital, as between the atoms. Most metals' empty p shells aren't projected on, so their neighbours' counts and shares take in part of that weight."], "caution": "The crystal's structure or ground state is in some doubt; see the notes after the results.", "structure": {"cell": {"a": 2.857, "c": 19.529}, "sites": [["V", "3a", 0, 0, 0], ["V", "3a", 0, 0, 0.2174], ["Ga", "3a", 0, 0, 0.4414], ["N", "3a", 0, 0, 0.6089]], "relaxed_in": "r²SCAN", "starting_structure": "a calculated one from the Alexandria database"}, "values": {"filled_shells": {"V 3d": {"electrons_per_atom": 3.8, "centre_eV": -2.66, "lower_mark_eV": -6.8, "upper_mark_eV": -0.4}, "Ga 4s": {"electrons_per_atom": 1.1, "centre_eV": -6.96, "lower_mark_eV": -10.3, "upper_mark_eV": -3.2}, "Ga 4p": {"electrons_per_atom": 2.3, "centre_eV": -3.91, "lower_mark_eV": -8.5, "upper_mark_eV": -1.7}, "N 2p": {"electrons_per_atom": 4.1, "centre_eV": -6.57, "lower_mark_eV": -7.9, "upper_mark_eV": -5.2}}, "states_at_the_fermi_level_per_eV_per_atom": 0.62, "mean_states_per_eV_per_atom_in_ranges_from_the_fermi_level": {"−1.5 to 0 eV": 0.49, "−0.3 to 0 eV": 0.51, "0 to 0.3 eV": 0.83, "0 to 1.5 eV": 1.01}, "shares_at_the_fermi_level_percent": {"V 3d": 90, "Ga 4p": 4, "N 2p": 3, "the rest": 2}, "states_at_the_fermi_level_per_eV_per_atom_of_its_element": {"V 3d": 1.12, "Ga 4s": 0.01, "Ga 4p": 0.091, "N 2p": 0.086}}, "ground_state": {"method": "r²SCAN", "program": "our DFT code", "energy_above_hull_meV_per_atom": 21, "magnetic_order": "antiferromagnetic", "kind_of_order_is_decided_in_this_method": false}, "notes_on_the_results": {"notes": ["Within 1.5 eV of the Fermi level the density of states, per eV and atom and averaged over about 0.1 eV, is highest (1.39) at +1.15 eV. Within 1.5 eV of the Fermi level it is lowest (0.39) at −0.85 eV.", "The remaining notes are on the crystal's structure and ground state.", "Another structure of this formula, one from the Materials Project in space group P6_3/mmc, lies 14 meV per atom below the crystal.", "The magnetic order is undecided, since the lowest states are too close to rank with confidence. DFT often gives a metal weak moments that the real one lacks, so this one's may not be real."]}, "run_times": {"this_property": ["Our DFT code, r²SCAN single point with density of states (8 atoms, 1,183 k-points, 7,406-point k-mesh for the density of states, spin-polarised): 2.9 min on 16 vCPUs (AMD EPYC)."]}}